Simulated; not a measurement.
{"subject": "Segregation of Al in place of Ni to the coincidence interface of Si-terminated NiSi2(111) with Ta-terminated WC-type TaN(0001)", "series": ["Guests in place of Ni at the coincidence interface of Si-terminated NiSi2(111) with Ta-terminated WC-type TaN(0001), in which the guest changes", "Al in place of Ni at the interfaces of NiSi2 (fluorite), in which the other material or the faces that meet changes"], "method": "Plane-wave PAW r²SCAN, at a cutoff of 510 eV, with no spin–orbit coupling, zero-point energy or entropy. The periodic cell has 189 sites and one guest for every 0.88 nm² of the interface, 10.1 Å from its images. Its size is fixed, and its second interface, whose atoms are held, is 16.1 Å away across the NiSi2. The learned potential PET-MAD proposed forms at the interface from 30 starts. r²SCAN relaxed 3 of those forms, mostly the likeliest to be lowest. The perfect crystal, in a cell of 96 sites, was searched likewise. Throughout, the perfect crystal included, the guest replaces one Ni atom. It may prefer another sort of site, which isn't compared here. A guest beside a vacancy wasn't tried, and a large one may lie lower there. Nor was it tried on the sites of the TaN or inside that, where it may lie lower. Relaxations ran to 0.015 eV/Å, looser than the program's default, on 4 k-points with a Gaussian smearing of 0.25 eV. Each energy is a single point on 24 k-points, at a smearing of 0.15 eV, with a search for lower electronic states, extrapolated to no smearing. In those the program solves a few k-points and interpolates to the rest, which isn't its default, and the search's trials take a coarser mesh. The other cells' meshes are about as dense. The other methods are such single points on r²SCAN's lowest structures, scaled to their own volume of NiSi2: PBEsol (480 eV, lengths × 1.0007) and RPBE (480 eV, lengths × 1.0174). Neighbours are an element's atoms up to 1.25 times as far as its nearest. A Bader charge is left out where the program warned that the basins are ill-defined. A segregation energy is a form's energy less that of the guest's lowest form in the perfect crystal, so a negative one means that the interface binds it. Whether the guest would dissolve or precipitate isn't tested.", "known_errors": "In our tests on 6 cases at interfaces, twice the area moved the lowest segregation energy by 0.04 eV on average (8% of the mean size, and at most 0.11 eV), and the change in the work of separation by 0.07 eV on average (8% of the mean size, and at most 0.18 eV). Harder searches on other potentials found a form over 0.05 eV lower, in the bulk or at the interface, in none of 20 random cases, and on the faces in 4 of 20. None of those tests had a compound wire or SiO2. ", "lab_check": "Too few measurements could be compared to pass or fail our segregation energies at interfaces. Against the only one, a loosely measured enthalpy at Al's interface with Al₂O₃, r²SCAN bound the guest too weakly, by 57% of the measured size.", "clean_interface": {"method": "r²SCAN", "surface_cells_of_wire_and_partner": [7, 12], "angle_between_their_shortest_lattice_vectors_deg": 10.9, "wire_strain_percent": 0, "partner_principal_strains_percent": [-1.0, -1.0], "wire_thickness_A": 16.1, "partner_thickness_A": 10.9, "wire_atoms_in_a_full_layer": 21, "wire_atoms_added_at_the_interface": 0, "wires_outer_layers": [{"atoms": 21, "spacing_from_the_partners_first_layer_A": 2.84}], "pairs_across_the_interface": {"Ni-N": {"shortest_A": 4.12}, "Ni-Ta": {"shortest_A": 3.01, "within_3.53_A": {"pairs_per_nm2": 13.7, "mean_A": 3.1}}, "Si-N": {"shortest_A": 3.57}, "Si-Ta": {"shortest_A": 2.47, "within_3.37_A": {"pairs_per_nm2": 30.7, "mean_A": 2.84}}}, "a_layer_of_the_wire": "It has 3 planes, over which its values are means. The outermost plane is 2.12 Å from the partner's first layer.", "work_of_separation_J_m2": 3.55, "work_of_adhesion_against_a_perfect_face_J_m2": 3.55, "work_of_parting_one_layer_within_the_wire_J_m2": 2.13, "found_by": "learned potentials' searches over translations and the number of the wire's formula units, with the lowest forms relaxed in r²SCAN. The orientation and termination were chosen, and the interface was kept sharp."}, "in_the_perfect_crystal": [{"form": "in place of Ni", "r²SCAN": {"site_without_the_guest": {"neighbours": "8 Si at a mean 2.33 Å", "Voronoi_volume_A3": 11.0}, "guest_to_neighbours_A": {"Si": [2.47, 2.47, 2.47, 2.47, 2.47, 2.47, 2.47, 2.47]}, "guest_Voronoi_volume_A3": 13.0, "largest_move_of_the_host_A": 0.14, "guest_Bader_charge_e": 2.19}}], "at_the_interface": [{"form": "in place of Ni, 1.6 Å from the plane (the roomiest site)", "such_places_per_nm2": 3.41, "r²SCAN": {"site_without_the_guest": {"neighbours": "7 Si at a mean 2.39 Å and 3 Ta at a mean 3.32 Å", "Voronoi_volume_A3": 13.1}, "guest_off_that_site_A": 0.41, "guest_to_neighbours_A": {"Si": [2.44, 2.47, 2.49, 2.67, 2.74, 2.8, 2.87], "Ta": [2.75, 2.86]}, "guest_Voronoi_volume_A3": 15.6, "largest_move_of_the_host_A": 0.4, "guest_Bader_charge_e": 1.8, "segregation_energy_eV": -1.24}}, {"form": "in place of Ni, 1.6 Å from the plane", "such_places_per_nm2": 1.14, "r²SCAN": {"site_without_the_guest": {"neighbours": "7 Si at a mean 2.37 Å and 3 Ta at a mean 3.11 Å", "Voronoi_volume_A3": 12.4}, "guest_off_that_site_A": 0.31, "guest_to_neighbours_A": {"Si": [2.49, 2.49, 2.5, 2.64, 2.64, 2.64, 2.73], "Ta": [2.9, 2.9, 2.9]}, "guest_Voronoi_volume_A3": 14.6, "largest_move_of_the_host_A": 0.29, "segregation_energy_eV": -0.83}}, {"form": "in place of Ni, 1.2 Å from the plane (the tightest site)", "such_places_per_nm2": 3.41, "r²SCAN": {"site_without_the_guest": {"neighbours": "7 Si at a mean 2.28 Å", "Voronoi_volume_A3": 11.1}, "guest_off_that_site_A": 1.28, "guest_to_neighbours_A": {"Si": [2.41, 2.45, 2.54, 2.58, 2.62], "Ni": [2.67], "Ta": [2.69, 2.85, 3.04]}, "guest_Voronoi_volume_A3": 15.0, "largest_move_of_the_host_A": 1.31, "guest_Bader_charge_e": 1.62, "segregation_energy_eV": -0.26}}], "lowest_form": {"segregation_energy_eV": {"r²SCAN": -1.24, "PBEsol": -1.3, "RPBE": -1.14}, "agreement": "The methods agree on the sign. In r²SCAN, PBEsol and RPBE the interface binds the guest. They span 0.16 eV, or 12% of the largest."}, "cohesion": {"method": "The cell is parted between its two materials by 13 Å of vacuum, with a dipole correction, and relaxed. The change in the work of separation is the guest's energy on the faces less that in its lowest form at the interface (Rice and Wang's measure), so a positive one strengthens it and a negative one embrittles it. This is ideal brittle parting, with no plasticity, and it matters only as far as the guest gathers there. r²SCAN relaxed 3 of the potential's forms on the faces. The two materials stay joined at the cell's second interface.", "lab_check": "This sort missed its lab check, of the sign of a guest's effect on adhesion. With the guest in the lowest form that counted on either face, r²SCAN (in some cases r²SCAN+rVV10) had the right sign in 12 of 13 cases where it lowers a measured adhesion, and in 6 of 11 where it raises one (3 of 11 before we found values on oxides' faces unsound, and stopped counting them). With the guest kept on the wire's face those were 9 of 13 and 9 of 11. Most of the measurements are loose, and a bare face can be far more reactive than a real one.", "doubts": ["Some of these results are doubtful; see the notes after them."], "with_the_guest_on_the_face_of_the_wire": {"form": "1.0 Å beyond the outermost plane of the face of NiSi2, with one Ni site left empty 1.7 Å away", "r²SCAN": {"site_without_the_guest": {"neighbours": "7 Si at a mean 2.31 Å"}, "guest_off_that_site_A": 1.69, "guest_to_neighbours_A": {"Si": [2.41, 2.42, 2.42]}, "largest_move_of_the_host_A": 0.16, "guest_Bader_charge_e": 1.65, "change_in_work_function_eV": -0.28, "segregation_energy_eV": -0.87}, "change_in_work_of_separation_eV_per_guest": {"r²SCAN": 0.37, "PBEsol": 0.52, "RPBE": 0.61}, "at_this_coverage": {"r²SCAN": {"J_m2": 0.07, "percent_of_the_clean_work": 1.9}}, "agreement": "The methods agree on the sign. In r²SCAN, PBEsol and RPBE it raises the work of this parting, which isn't the easiest. They span 0.24 eV, or 39% of the largest."}, "with_the_guest_on_the_face_of_the_other_material": {"form": "2.1 Å beyond the outermost plane of the face of TaN, with one Ni site left empty on the other face", "r²SCAN": {"site_without_the_guest": {"neighbours": "7 Si at a mean 2.31 Å"}, "guest_to_neighbours_A": {"Ta": [2.69, 2.69, 2.7]}, "largest_move_of_the_host_A": 0.14, "guest_Bader_charge_e": -0.04, "change_in_work_function_eV": -0.48, "segregation_energy_eV": -0.91}, "change_in_work_of_separation_eV_per_guest": {"r²SCAN": 0.33, "PBEsol": 0.64, "RPBE": 0.51}, "at_this_coverage": {"r²SCAN": {"J_m2": 0.06, "percent_of_the_clean_work": 1.7}}, "agreement": "The methods agree on the sign. In r²SCAN, PBEsol and RPBE it raises the work of separation of the interface. They span 0.31 eV, or 48% of the largest."}, "notes_on_the_results": {"doubts": ["In r²SCAN, on the faces, the cell without the guest is magnetic, which may be an artefact.", "The clean NiSi2 parts more easily within itself, so this isn't where the joint would break, and its own atoms may also gain by staying on the other face."]}}, "structure": {"about": "The lowest form at the interface, relaxed in r²SCAN, in Å, from the guest outwards. The interface is normal to z.", "cell": [[9.52, 3.298, 0.0], [-7.616, 6.596, 0.0], [0.0, 0.0, 26.968]], "atoms": "Al 0.00 0.00 0.00; Si -0.02 -2.00 -1.39; Si 2.02 1.41 0.23; Si -2.36 -0.72 0.35; Si -0.34 2.65 0.13; Si 2.42 -1.22 0.35; Ta -1.30 0.24 2.41; Si -1.90 1.38 -1.53; Ta 1.48 -0.31 2.43; Si -0.03 0.29 -2.85; Ta 0.64 2.43 2.39; Ta -0.40 -2.53 2.36; Ni -1.93 -2.96 -0.31; Ni 1.96 -3.04 -0.82; N -0.06 -0.90 3.86; Ni -3.85 0.39 -0.87; Ni 3.94 0.28 -0.47; Si 0.13 -3.98 0.24; Ni 1.80 3.70 -0.43; Ni -0.09 -1.94 -3.72; Ni -2.02 3.57 -0.87; Ta -2.23 3.01 2.22; N -0.99 1.89 3.80; Ni 1.84 1.38 -3.74; Si -3.82 -1.90 -1.36; N 1.88 1.30 3.86; Ta -3.22 -2.07 2.38; Si 3.80 -1.87 -1.55; Ni -1.94 1.39 -3.85; Si -1.96 -2.99 -2.78; Ta 2.46 -3.11 2.24; Si -3.83 2.49 0.11; Ta 3.49 1.79 2.41; Si 3.72 0.35 -2.82; Si 1.88 -3.01 -3.06; Ta -4.12 0.71 2.22; N -2.89 -0.37 3.79; Si 1.81 3.52 -2.80; Si 1.82 -0.79 -4.51; N 2.79 -1.47 3.80; Si -3.87 0.31 -3.09; Si -1.94 -0.81 -4.52; Ta 4.36 -0.89 2.37; Si -1.97 3.57 -3.09; Si -0.02 2.51 -4.50; N -1.94 -3.10 3.83; N 0.89 -3.65 3.77; Ta -1.31 0.21 5.26; Ta 1.55 -0.35 5.26; Si -5.60 -0.39 0.21; N 0.92 4.06 3.83; Ni 3.74 -1.86 -3.82; Ni -3.82 -1.93 -3.71; Ta 0.60 2.41 5.25; Si 5.73 -0.98 0.21; N -3.84 2.40 3.71; Ta -0.35 -2.55 5.26; Si -0.07 -4.14 -4.51; N 4.74 0.73 3.86; Si -5.81 1.40 -1.50; Si 3.74 2.45 -4.48; Si -0.07 -1.95 -6.04; Ta -2.26 2.96 5.21; Si -3.88 2.49 -4.51; Si 1.85 1.37 -6.04; Ta -3.21 -2.00 5.26; Si -1.93 1.38 -6.11; Ta 3.46 1.85 5.26; Ta 2.50 -3.10 5.21; Ta -4.15 0.76 5.21; N -0.05 -0.90 6.69; N -5.71 0.19 3.79; Ta 4.40 -0.91 5.25; N -1.00 1.86 6.68; N 1.87 1.31 6.67; Ni -5.82 1.36 -3.79; N 5.68 -1.98 3.77; Ni 1.80 -0.84 -6.86; Ni -1.94 -0.81 -6.86; Si 5.65 -0.79 -4.51; Ni -0.02 2.51 -6.85; N -2.90 -0.34 6.69; Si 3.73 -1.90 -6.09; N 2.82 -1.46 6.68; Si -3.83 -1.94 -6.04; Ta -7.00 1.25 2.35; N -1.94 -3.09 6.71; Si -0.05 0.30 -7.65; N 0.92 -3.64 6.69; Ta 7.31 -1.42 2.34; N 0.92 4.07 6.69; Si 7.58 -1.83 -1.32; Ni -0.04 -4.15 -6.85; N -3.84 2.40 6.67; Ni 3.78 2.42 -6.83; Ni -3.87 2.47 -6.80; N 4.73 0.75 6.69; Ta -1.32 0.21 8.14; Ta 1.54 -0.35 8.10; Si -1.96 -3.04 -7.53; Si 1.86 -3.04 -7.61; Ta 0.59 2.42 8.10; Si -5.78 1.33 -6.08; Si 3.73 0.24 -7.64; Si -3.86 0.27 -7.60; Ta -0.36 -2.54 8.17; Ni 7.56 -1.86 -3.68; Si -1.97 3.55 -7.60; Si 1.89 3.54 -7.64; N -5.74 0.21 6.68; Ta -7.01 1.30 5.24; Ni 5.64 -0.84 -6.84; Ta -2.26 2.96 8.14; N 5.68 -2.00 6.69; Ta -3.21 -2.00 8.17; Ta 3.47 1.86 8.10; Ta 2.50 -3.10 8.14; Ta 7.26 -1.45 5.25; Ta -4.16 0.76 8.14; Ta 4.41 -0.91 8.13; Si -1.94 -0.83 -9.16; Si 1.83 -0.86 -9.18; Si -0.03 2.46 -9.18; N -0.07 -0.87 9.55; N 1.87 1.31 9.44; N -1.00 1.88 9.54; Si 7.56 -1.90 -6.02; Ni -0.04 0.29 -9.99; N -2.91 -0.35 9.59; N 2.80 -1.45 9.54; Si -0.02 -4.18 -9.16; Si -3.86 2.44 -9.13; Si 3.78 2.41 -9.17; N 0.91 -3.62 9.59; N -1.94 -3.09 9.65; Ni -1.95 -3.06 -9.78; N 0.94 4.08 9.55; Ni 1.89 -3.08 -9.93; N -3.85 2.41 9.62; Ni -3.85 0.27 -9.92; Ni 3.72 0.21 -9.99; N 4.72 0.73 9.55; Ni -1.98 3.51 -9.92; Ni 1.91 3.50 -9.99; Si -0.06 -1.98 -10.60; Si 5.64 -0.87 -9.16; Ta -7.01 1.32 8.13; Ta 1.52 -0.27 10.91; Ta 7.27 -1.44 8.17; Si -1.95 1.33 -10.79; Ta -1.37 0.24 11.01; N -5.73 0.21 9.54; Si 1.86 1.33 -10.93; Ta 0.66 2.40 10.91; N 5.69 -2.00 9.59; Ta -0.36 -2.45 11.13; Si -3.83 -1.97 -10.59; Ta 3.41 1.81 10.91; Si 3.76 -1.97 -10.78; Ta -2.22 2.92 11.09; Ta 2.51 -3.03 11.09; Ta -3.29 -2.04 11.13; Ta -4.22 0.74 11.09; Ta 4.41 -0.95 11.01; Si -5.75 1.33 -10.79; Si -0.03 0.23 -12.37; Si -1.94 -3.09 -12.08; Si 1.88 -3.11 -12.25; Si -3.83 0.24 -12.25; Si -1.97 3.51 -12.25; Si 3.75 0.21 -12.37; Ni -0.05 -2.06 -12.81; Si 1.88 3.49 -12.37; Ta -6.96 1.35 11.01; Si 7.57 -1.95 -10.59; Ni -1.98 1.29 -13.13; Si -1.89 -1.06 13.18; Si 1.81 -1.09 13.20; Ta 7.34 -1.48 11.13; Si -0.19 2.55 13.20; Ni -3.78 -1.96 -12.81; Ni 1.87 1.31 -13.42; Si -0.21 -4.15 13.18; Ni 3.80 -2.01 -13.13; Si -3.85 2.41 13.16; Si -5.55 -0.83 13.20; Ni -5.75 1.35 -13.13; Si 5.80 -0.76 13.18; Ni 7.52 -1.95 -12.81"}, "run_times": ["relaxations with the learned potential PET-MAD, which propose the guest's sites, 3 runs (96 to 189 atoms): 63 to 305 s each on 16 vCPUs (AMD EPYC, Intel Xeon).", "r²SCAN relaxation, 8 runs (96 to 189 atoms): 69 to 1,541 s each on 8 vCPUs (AMD EPYC, AMD EPYC 9755, Intel Xeon).", "r²SCAN single point, with a search for lower electronic states, in the DFT code, 2 runs (96 atoms): 442 to 501 s each on 8 vCPUs (AMD EPYC, Intel Xeon).", "PBEsol stresses of the perfect crystal, for its lattice, in the DFT code (3 atoms): 6 s on 16 vCPUs (AMD EPYC).", "PBEsol single point, with a search for lower electronic states, in the DFT code, 2 runs (96 atoms): 208 to 231 s each on 8 vCPUs (AMD EPYC).", "RPBE stresses of the perfect crystal, for its lattice, in the DFT code (3 atoms): 6 s on 16 vCPUs (AMD EPYC).", "RPBE single point, with a search for lower electronic states, in the DFT code, 2 runs (96 atoms): 277 to 330 s each on 8 vCPUs (AMD EPYC, AMD EPYC 9755).", "r²SCAN single point, with a search for lower electronic states, in the DFT code, 4 runs (189 atoms): 1,139 to 2,115 s each on 16 vCPUs (AMD EPYC, AMD EPYC 9755, Intel Xeon).", "PBEsol single point, with a search for lower electronic states, in the DFT code, 3 runs (189 atoms): 34 to 67 s each on one H100.", "PBEsol single point, with a search for lower electronic states, in the DFT code (189 atoms): 946 s on 16 vCPUs (AMD EPYC).", "RPBE single point, with a search for lower electronic states, in the DFT code, 3 runs (189 atoms): 38 to 54 s each on one H100.", "RPBE single point, with a search for lower electronic states, in the DFT code (189 atoms): 901 s on 16 vCPUs (AMD EPYC).", "r²SCAN relaxation (189 atoms): 541 s on 16 vCPUs (AMD EPYC).", "r²SCAN relaxation, 4 runs (189 atoms): 18 to 28 s each on one H100.", "r²SCAN single point, with a search for lower electronic states, in the DFT code (189 atoms): 302 s on one H200.", "r²SCAN single point, with a search for lower electronic states, in the DFT code, 2 runs (189 atoms): 142 to 361 s each on one H100.", "PBEsol single point, with a search for lower electronic states, in the DFT code (189 atoms): 49 s on one H200.", "RPBE single point, with a search for lower electronic states, in the DFT code (189 atoms): 52 s on one H200."]}